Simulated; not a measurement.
{"step": "Ru(CH2CHCHCH2)(PhEt)* → Ru(CH2CHCHCH)(PhEt)* + H*", "covered_by": "H*, 12 in the cell, or 7.5 a nm²", "abbreviations": {"PhEt": "ethylbenzene, C8H10"}, "face": "Ru(0001)", "about": "Part of a network of reactions for the thermal atomic layer deposition of Ru on itself. The slab was cut from the crystal at rev-vdW-DF2's lattice (a = 2.711, c = 4.276 Å), and is 6.4 Å thick, with its lowest 50% of atoms held. In rev-vdW-DF2's tests of this slab with Cl, CO and an adatom, a finer k-mesh than the energies' moved an energy of adsorption by up to 0.01 eV (0.5%), a wider cell (where the site was the same) by 0.01 eV (0.6%), and more held layers by 0.07 eV (3.3%), where the percentages are of those energies' mean size.", "method": "Plane-wave PAW DFT in our DFT code. rev-vdW-DF2 made the structures and vibrations, from starts that learned potentials proposed, and r²SCAN+rVV10, optB88-vdW and RPBE are single points on those structures. optB88-vdW is close kin to rev-vdW-DF2, so their agreement shows little. RPBE has no dispersion, so it binds large fragments too weakly, to the slab and to each other. A star marks what is adsorbed. Energies are electronic, with no zero-point energy unless they say so. PET-MAD ran with D3 dispersion. The slab is Ru100, with its lowest 50 atoms held, in a cell of 1.59 nm² by 25 Å, with a dipole correction. Its k-mesh is 2×2 shifted for structures and 3×3 shifted for energies, which are extrapolated from a Gaussian smearing of 0.2 eV. Each energy had a search for lower electronic states. rev-vdW-DF2's also tested for a magnet, and the other methods have spin only where it found one. In a bond or a structure the slab's atoms are marked (s) and the layer's (l), and z is from the slab's highest atom under the layer alone. Atoms count as bonded within 1.22 times the sum of their covalent radii plus 0.1 Å, and hollows of different stacking aren't told apart. Wavenumbers are with the slab held still, so by the reduced mass the stretch of a bond to one of its atoms is too low, by up to about half where that atom is much the lighter. The layer is held still too, so the stretch of a heavy atom's bond to one of its light atoms can be several times too low. The layer's copies are spectators, and whatever the equation names is added to them. Every structure has that same count, which stay whole on the slab but are arranged anew, and its energy is taken against the layer alone, as its own search arranged it, which needn't be the lowest way. What is added can squeeze the spectators into the rest of a small cell, which can cost more than on a wide face at this coverage. Only a metal atom that is added, bare or in a complex, may bond to spectators, and not if one of its ligands is their like. Any other bond to one counts as another species, and so as another step. Whether such a layer would form, or last at a process's temperature, isn't tested here. Each reactant and product is at its lowest found, in a cell of its own with the whole layer. But Ru(CH2CHCHCH2)(PhEt)* was sought by landing the free molecule, so a lower form may lie behind a barrier. A path may pass through such a form, and the values still count from the given one.", "the_layer_alone_in_rev-vdW-DF2": {"copies_by_their_bonds": {"H to 3 Ru": 12}}, "search": "The learned potential PET-MAD began 18 scans and 40 guesses with the bonds half made, tried tops in 64 further arrangements of the spectators, and refined the lowest. A further search put DFT's top on the clean face among the spectators. Another search began from a low pose of Ru(CH2CHCHCH2)(PhEt)* that DFT had relaxed, and DFT also tried pulling that apart. DFT tried only the lowest few paths, and a lower one may exist. Moves between sites, of the spectators too, are taken to be faster than the step.", "known_errors": ["Against 15 barriers of small molecules on Ru, Rh, Ir and NiAl, derived from measurements (three are those of functionals that match molecular beams, one of them RPBE), the mean absolute error was 0.41 eV (46% of the mean size) in rev-vdW-DF2, 0.50 (55%) in r²SCAN+rVV10, 0.35 (39%) in optB88-vdW and 0.16 (18%) in RPBE. On average rev-vdW-DF2 put the 7 from the gas 0.56 eV (77%) too low, the 5 splittings on the surface 0.29 eV (31%) too low and the 3 recombinations 0.28 eV (22%) too high. In rev-vdW-DF2, 29 differences between them of over 0.2 eV (0.87 on average) were 58% off, and 86% had the right sign. So rev-vdW-DF2 missed our pass mark (0.2 eV and 25%, with differences under 50% off and 85% right in sign). RPBE met it. Trends between faces are barely tested. No measured case had a halogen, a precursor or a large ligand, or was on Mo or a silicide.", "In all 26 whole reactions that were checked against tabulated enthalpies (of metal halides, carbonyls and RuO₄), all four methods put the way from the gaseous precursor to the film too far uphill, by a mean 1.6 to 1.9 eV a molecule (47% to 57% of the mean size). Their spread doesn't show this error, and how it's shared among the steps is unknown.", "That check is of clean faces. Among spectators only two values were checked, water's binding among O on Ru and CO's barrier to burning among O on Rh (with 0.44 of a layer, against the measured 0.5), and the mean absolute error was 0.18 eV (20% of the mean size) in rev-vdW-DF2, 0.33 (37%) in r²SCAN+rVV10, 0.18 (21%) in optB88-vdW and 0.27 (30%) in RPBE. These are too few for a pass.", "A lower arrangement may exist. A fragment that is no step's reactant has seldom had such a start.", "Of 161 random states and tops on covered faces, a search twice as long from another seed found one lower by over 0.1 eV for 29 (18%), by 1.12 eV at most, and only a higher one for 25. It found one for 1 of the 2 that had none.", "In 14 random cases with no spin in the narrower cells, VASP's r²SCAN+rVV10 gave the saddles' heights over their two ends within 0.008 eV of this program's on average (1.0% of their mean size), and 0.04 eV at worst."], "outcome": "The top is a saddle that was converged on DFT's forces, with a negative curvature along its mode. DFT relaxations from its two sides gave the structures before and after it. Those could stop at 0.05 eV/Å, so either may be a shelf and no true minimum.", "top_above_the_reactants_eV": {"covered": {"rev-vdW-DF2": 0.73, "r²SCAN+rVV10": 0.75, "optB88-vdW": 0.84, "RPBE": 0.87, "range": "0.14 eV, 18% of their mean size (0.11 eV without RPBE)"}, "clean": {"rev-vdW-DF2": 0.45, "r²SCAN+rVV10": 0.45, "optB88-vdW": 0.56, "RPBE": 0.59}}, "top_above_the_free_molecule_eV": {"covered": {"rev-vdW-DF2": -2.48, "r²SCAN+rVV10": -2.93, "optB88-vdW": -2.29, "RPBE": 0.54, "range": "3.47 eV, 168% of their mean size (0.64 eV without RPBE)", "signs": "differ, but only by RPBE's"}, "clean": {"rev-vdW-DF2": -3.07, "r²SCAN+rVV10": -3.56, "optB88-vdW": -2.86, "RPBE": -0.15}}, "rise_of_the_top_from_the_clean_face_eV": {"rev-vdW-DF2": 0.59, "r²SCAN+rVV10": 0.63, "optB88-vdW": 0.57, "RPBE": 0.69, "range": "0.12 eV, 19% of their mean size (0.06 eV without RPBE)", "signs": "agree"}, "entrance": "PET-MAD pressed the molecule through the layer onto the slab and lifted it off in several ways, and DFT relaxed only the highest point of the lowest one or two, with the height of its centre held and springs that keep its bonds from stretching far, which can raise it. A point whose layer then moved by over 0.8 Å is passed over, so the easiest way in may be lower. It lay 2.9 Å from the slab, and at -0.65 eV against the free molecule in rev-vdW-DF2. So no clear barrier over the gas was seen, but the potential may hide one further in.", "rates": {"about": "By transition-state theory, at kT/h over the highest in free energy of the top and the two sides, with no tunnelling, diffusion or count of equivalent paths. Where two fragments meet, a constant is per site, and is to be multiplied by both coverages. The adsorbate's atoms vibrate harmonically on a rigid slab, with imaginary modes and those under 50 cm⁻¹ raised to that, which understates the entropy of what is loosely bound. They leave out the layer's own vibrations and the entropy of its arrangements. The products apart have no energy here, so no rise to them is counted.", "°C": [200, 300, 400], "forward": {"rev-vdW-DF2_zero_point_change_to_the_top_eV": -0.12, "rev-vdW-DF2_prefactor_over_the_top_at_300_°C_per_s": "1.5e+12", "log10_rate_constant_per_s": {"rev-vdW-DF2": [5.6, 6.8, 7.6], "r²SCAN+rVV10": [5.5, 6.7, 7.5], "optB88-vdW": [4.5, 5.9, 6.8], "RPBE": [4.2, 5.6, 6.6], "range": [1.4, 1.2, 1.0], "range_without_RPBE": [1.1, 0.9, 0.8]}}, "from_the_gas": {"about": "Of an ideal gas that is trapped at every collision, and then either leaves or takes this step, on 15 sites a nm². It assumes a free way to where the path begins, which may be a ready hole in the layer, so the real chance may be orders of magnitude lower.", "collisions_per_site_and_s_at_10_Pa": [5000.0, 4500.0, 4200.0], "log10_chance_per_collision_if_the_way_in_is_free": {"rev-vdW-DF2": [0.0, 0.0, 0.0], "r²SCAN+rVV10": [0.0, 0.0, 0.0], "optB88-vdW": [0.0, 0.0, 0.0], "RPBE": [-9.8, -9.0, -8.4], "range": [9.8, 9.0, 8.4], "range_without_RPBE": [0.0, 0.0, 0.0]}}}, "in_rev-vdW-DF2": {"apart": {"Ru(CH2CHCHCH2)(PhEt)*": "Ru to 3 Ru; C to 1 Ru (×6)", "H*": "H to 3 Ru"}, "along_the_path": {"before": {"eV_against_the_top_on_the_structures_mesh": -0.32, "parting_C9–H11_Å": 1.12, "bonded": "Ru to 3 Ru; C to 1 Ru (×6)"}, "top": {"eV_against_the_top_on_the_structures_mesh": 0.0, "parting_C9–H11_Å": 1.54, "bonded": "Ru to 3 Ru; C to 1 Ru (×7); H to 1 Ru"}, "after": {"eV_against_the_top_on_the_structures_mesh": -0.59, "parting_C9–H11_Å": 2.75, "bonded": "Ru to 3 Ru; C to 2 Ru; H to 3 Ru; C to 1 Ru (×6)"}}, "at_the_top": {"bonds_to_the_slab_Å": {"Ru1–Ru(s)": [2.5, 2.57, 2.78], "C9–Ru(s)": [2.13], "H11–Ru(s)": [1.66], "C19–Ru(s)": [2.27], "C20–Ru(s)": [2.26], "C22–Ru(s)": [2.16], "C24–Ru(s)": [2.25], "C26–Ru(s)": [2.28], "C28–Ru(s)": [2.28]}, "own_bonds_Å": {"Ru1–C2": 2.2, "Ru1–C5": 2.17, "C2–C5": 1.43, "Ru1–C7": 2.15, "C5–C7": 1.43, "Ru1–C9": 2.28, "C7–C9": 1.44, "C12–C16": 1.54, "C16–C19": 1.51, "C19–C20": 1.43, "Ru1–C22": 2.41, "C20–C22": 1.48, "Ru1–H23": 1.87, "C22–H23": 1.16, "C22–C24": 1.48, "C24–C26": 1.42, "C19–C28": 1.46, "C26–C28": 1.46}, "bader_charge_e": -0.49, "bader_charges_e": {"Ru1": 0.38, "C2": -0.14, "C5": -0.1, "C7": -0.09, "C9": -0.28, "C12": 0.03, "C16": 0.05, "C19": -0.08, "C20": -0.11, "C22": -0.16, "C24": -0.1, "C26": -0.1, "C28": -0.11}, "work_function_eV": {"the_layer_alone": 5.31, "with_it": 4.17}, "wavenumbers_cm-1": "792i 49 56 85 89 96 126 146 147 155 173 198 208 212 300 319 332 364 370 382 391 422 452 455 481 523 542 559 631 662 703 714 767 782 803 841 847 856 872 878 905 912 914 935 948 982 991 1026 1030 1044 1113 1133 1139 1169 1189 1219 1231 1265 1273 1287 1349 1353 1357 1360 1393 1396 1409 1441 1442 1448 1457 1831 2289 2879 2939 2941 2980 3003 3006 3014 3024 3024 3039 3053 3058 3065 3100", "to_the_nearest_spectators_Å": ["H18–H(l) 2.31", "H21–H(l) 2.42", "H25–H(l) 2.43"], "structure_Å": "Ru1 0.00 0.00 2.10; C2 -0.90 0.58 4.01; H3 -1.90 0.96 3.77; H4 -0.33 1.22 4.69; C5 -0.62 -0.81 4.01; H6 0.15 -1.24 4.67; C7 -1.12 -1.62 2.95; H8 -0.78 -2.65 2.83; C9 -2.04 -1.02 2.00; H10 -2.76 -0.31 2.43; H11 -2.99 -2.17 1.60; C12 5.75 0.29 4.46; H13 4.80 -0.13 4.82; H14 5.80 1.34 4.76; H15 6.57 -0.25 4.96; C16 5.87 0.13 2.93; H17 5.84 -0.94 2.67; H18 6.85 0.52 2.60; C19 4.75 0.87 2.23; C20 3.48 0.24 2.13; H21 3.41 -0.80 2.46; C22 2.20 0.98 2.10; H23 1.54 0.61 2.98; C24 2.35 2.45 2.16; H25 1.48 3.02 2.51; C26 3.61 3.08 2.18; H27 3.67 4.13 2.49; C28 4.86 2.32 2.14; H29 5.71 2.77 2.67; Ru(s) 1.52 0.55 0.10; Ru(s) 0.22 -1.78 -0.03; Ru(s) -1.17 0.55 -0.05; Ru(s) -2.52 -1.75 0.06; Ru(s) 4.29 0.51 0.04; Ru(s) 2.86 2.94 0.03; Ru(s) 5.57 2.87 0.04; H(l) 8.37 -0.21 1.03; H(l) 4.25 -2.58 1.05; H(l) 0.19 4.48 1.05"}}, "doubts": ["Some of these results are doubtful; see the notes after them."], "notes_on_the_results": {"doubts": ["Ru(CH2CHCHCH2)(PhEt)* on the clean face is 0.16 eV higher in rev-vdW-DF2 in the lowest pose found with no bond past the usual limit."]}, "run_times": ["a search for a fragment's layers with the learned potential PET-MAD (138 atoms): 2,236 s on 16 vCPUs (AMD EPYC).", "anneals by molecular dynamics, and relaxations with a learned potential, and not DFT (112 atoms): 96 s on one shared H100.", "relaxations with a learned potential, and not DFT (112 atoms): 1 s on one shared H100.", "rev-vdW-DF2 relaxation of a slab in our DFT code, 4 runs (112 atoms): 59 to 76 s each on 16 vCPUs (AMD EPYC).", "rev-vdW-DF2 single point on a slab in our DFT code, with a search for lower electronic states, 4 runs (112 to 141 atoms): 41 to 863 s each on 16 vCPUs (AMD EPYC).", "a search for a fragment's poses with the learned potential PET-MAD (129 atoms): 1,349 s on 16 vCPUs (AMD EPYC).", "a search for a step's saddles with the learned potential PET-MAD, 4 runs (129 to 141 atoms): 471 to 1,887 s each on 16 vCPUs (AMD EPYC).", "a search for a fragment's poses among spectators with the learned potential PET-MAD (141 atoms): 1,315 s on 16 vCPUs (AMD EPYC).", "rev-vdW-DF2 search for a saddle and its ends in our DFT code, with the learned potential PET-MAD choosing the steps, 5 runs (141 atoms): 1,012 to 5,412 s each on 16 vCPUs (AMD EPYC, Intel Xeon).", "r²SCAN+rVV10 single point on a slab in our DFT code, with a search for lower electronic states, 2 runs (112 to 141 atoms): 263 to 734 s each on 16 vCPUs (AMD EPYC, Intel Xeon).", "optB88-vdW single point on a slab in our DFT code, with a search for lower electronic states, 2 runs (112 to 141 atoms): 121 to 196 s each on 16 vCPUs (AMD EPYC, Intel Xeon).", "RPBE single point on a slab in our DFT code, with a search for lower electronic states, 2 runs (112 to 141 atoms): 62 to 142 s each on 16 vCPUs (AMD EPYC, Intel Xeon).", "rev-vdW-DF2 force constants of an adsorbate by finite differences in our DFT code, 5 runs (141 atoms): 1,039 to 4,217 s each on 16 vCPUs (AMD EPYC, Intel Xeon)."]}